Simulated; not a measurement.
{"film": "amorphous GeS₂", "guest": "Ge", "method": "Plane-wave PAW DFT in our DFT code, at Γ, in fixed periodic cells with one added atom of the guest. Many starts were proposed by a learned potential, and r²SCAN found every structure here, with a cutoff of 330 eV, coarse grids and a held total spin. Energies are single points at those structures, with a free spin and the program's search for lower electronic states, in r²SCAN, r²SCAN+rVV10 and PBEsol at 570 eV, and in HSE06 and DD-PBE0 at 510 eV. (The cutoffs are smooth, and the program's warnings quote their upper ends, 10% higher.) Another method may prefer another site, spin or path than r²SCAN's. DD-PBE0 is PBE0 with 1/ε∞ of exact exchange, here 0.23. A full shell with a wide gap was tested for a magnetic state only in r²SCAN. There is no spin–orbit coupling, and no thermal or zero-point term. A cell's highest filled and lowest empty Kohn–Sham levels are given where they lie at the guest, shifted for its images, which can put them outside the gap.", "cells": "The film is modelled by 6 periodic cells, with no surface, which were chosen from 10 for a low energy and a wide gap. First a learned NEP potential quenched them from the melt at a median rate of about 0.5 K/ps under 0.3 GPa, and the learned PET-MAD-S 1.6 annealed those. r²SCAN, in an earlier build of our DFT code, then aged each by keeping whichever of over 100 local disturbances lowered it, and r²SCAN+rVV10 relaxed it to zero stress. This record uses 2 of them. ", "check_against_measurements": "We found no measured energy of solution or charge level to check these against. In As₂Se₃, cells with Cu, Ag or Au are stablest at −1 at mid-gap, while tracers of all three drift as about +1 in the real glass. In HSE06, +1 lies under 0.1 eV higher (4% of the gap or less). The guest's Bader charge is nearly the same at both, so the glass holds the two further electrons. Ten ions' bonds in silica, two silicate glasses and As₂Se₃ were a mean of 3.7% from those in X-ray absorption, and mostly too long, which missed our mark of 3%. The measured ions have compensating charges nearby, which these lack, and six are in a glass of another composition.", "known_errors": "Cells scatter by a median 0.14 eV, and in 10 trials another seed's first search moved the stablest energy by a mean of 0.15 eV (each about 6% of a typical one), and at worst by 0.65 eV. In cells four times as large, 9 energies at charge +1 moved by a mean of 0.02 eV (about 1%), 16 at +2 by 0.10 eV (2%), and 10 at higher charges by 0.25 eV (5%), and at worst by 0.53 eV. About a tenth of charged sites have a potential that is centred away from the guest, and can be further off. VASP's r²SCAN, at the same structures, differed from 21 energies of solution by a mean of 0.04 eV (1.5%). A search twice as hard found a site over 0.1 eV lower for 16 of 81 charges, and ended that much higher for 3. Real films have rarer and deeper sites, and other defects, than a few small cells do, and their density may differ.", "film_alone": {"atoms_in_a_cell": {"Ge": 34, "S": 68}, "density_g_per_cm3": 2.77, "r²SCAN_permittivity_at_Γ_as_a_median_of_three_cells": {"static": 6.29, "optical": 4.33}, "flaws_summed_over_these_cells": {"Ge with 2 bonds": 3, "Ge with 3 bonds": 2}}, "definitions": "An energy of solution is that of moving one atom from its own crystal (diamond-type Ge, relaxed in each semilocal method on a dense mesh), or from the vacuum, to the lowest site found in a cell. Any electrons go to or from the middle of that method's gap. A real contact sets another Fermi level, and each eV higher adds the charge × 1 eV, so a negative energy needn't mean that the metal dissolves. A charge is the whole cell's, and needn't be the guest's oxidation state. Its images are corrected by Kumagai and Oba's scheme. Charges from 0 to +4 were tried. A learned potential relaxed over 100 starts in a cell, in its voids and its bonds, and at each charge r²SCAN relaxed the lowest few and some others. The guest replaces no atom, so a slow reaction with the film could end lower. A charge has values only if r²SCAN leaves no loose electron, hole or spin in the film in at least half of the cells, though the film's own bonds may take up or give a pair of electrons. A level under 0 or over the gap lies in a band. Two of the film's atoms count as bonded up to 0.33 Å over their covalent radii's sum, unless both are Si, Ge, B or P and they share two or more N, O or C neighbours. A bond is listed as broken or made only if their distance also changes by over 0.5 Å, and a metal's contacts with metals, Si or Ge aren't listed.", "stablest_charge_at_mid-gap": {"r²SCAN": "0", "r²SCAN+rVV10": "0", "PBEsol": "0", "HSE06": "0", "DD-PBE0": "0"}, "its_mean_energy_of_solution_eV": {"from_its_crystal": {"r²SCAN": -0.51, "r²SCAN+rVV10": -0.63, "PBEsol": -0.75}, "from_the_free_atom": {"r²SCAN": -4.39, "r²SCAN+rVV10": -4.68, "PBEsol": -4.9, "HSE06": -4.24, "DD-PBE0": -4.23}}, "references'_moments_μB": {"the_free_atom": 2.0}, "methods_agree_on": {"the_stablest_charge": true, "the_sign_from_its_crystal": true, "the_sign_from_the_free_atom": true}, "by_charge": {"0": {"mean_from_its_crystal_eV": {"r²SCAN": -0.51, "r²SCAN+rVV10": -0.63, "PBEsol": -0.75}, "mean_from_the_free_atom_eV": {"r²SCAN": -4.39, "r²SCAN+rVV10": -4.68, "PBEsol": -4.9, "HSE06": -4.24, "DD-PBE0": -4.23}, "r²SCAN_lowest_sites": {"cell 1": {"from_its_crystal_eV": -0.46, "film's_bonds_changed": {"broken": {"Ge–S": 4, "S–S": 1}, "made": {"Ge–S": 3}}, "neighbours_Å": "S 2.28, S 2.42, S 2.58", "guest's_Bader_charge_e": 0.86, "cell's_moment_μB": 0, "atoms_within_3.6_Å_of_the_guest_xyz": "S -1.67 0.10 1.55; S 1.18 1.79 1.12; S -0.92 1.66 -1.75; Ge -3.25 0.19 0.01; Ge 2.98 1.52 -0.12; S -2.74 -1.47 -1.54; Ge -2.01 0.08 -2.90; S 3.51 -0.51 0.52"}, "cell 2": {"from_its_crystal_eV": -0.57, "film's_bonds_changed": "none", "neighbours_Å": "S 2.39, S 2.52, Ge 2.58", "guest's_Bader_charge_e": 0.72, "cell's_moment_μB": 0, "atoms_within_3.6_Å_of_the_guest_xyz": "S -1.40 1.88 0.47; S -1.47 -0.19 -2.05; Ge 1.47 1.29 -1.68; Ge -1.58 2.11 -1.75; S -1.53 -2.63 1.07; S 3.22 -1.27 0.81"}}}, "+2": {"mean_from_its_crystal_eV": {"r²SCAN": 1.58, "r²SCAN+rVV10": 1.44, "PBEsol": 1.04}, "mean_from_the_free_atom_eV": {"r²SCAN": -2.3, "r²SCAN+rVV10": -2.62, "PBEsol": -3.1, "HSE06": -2.13, "DD-PBE0": -2.13}, "r²SCAN_lowest_sites": {"cell 1": {"from_its_crystal_eV": 1.76, "charge_correction_in_that_eV": 0.8, "film's_bonds_changed": {"broken": {"Ge–S": 4, "S–S": 1}, "made": {"Ge–S": 5}}, "neighbours_Å": "S 2.23, S 2.50, S 2.61", "guest's_Bader_charge_e": 0.92, "cell's_moment_μB": 0, "atoms_within_3.6_Å_of_the_guest_xyz": "S -1.64 0.01 1.52; S -0.97 1.36 -1.86; S 1.44 1.96 0.95; Ge -3.25 -0.16 -0.03; S 3.27 -0.80 0.43; S -2.55 -1.86 -1.45; Ge 3.24 1.31 -0.26; Ge -1.97 -0.37 -2.93"}, "cell 2": {"from_its_crystal_eV": 1.39, "charge_correction_in_that_eV": 0.75, "film's_bonds_changed": {"broken": {"Ge–S": 1}, "made": {"Ge–S": 1}}, "neighbours_Å": "S 2.35, S 2.56, S 2.73, S 2.74", "guest's_Bader_charge_e": 0.94, "cell's_moment_μB": 0, "atoms_within_3.6_Å_of_the_guest_xyz": "S 1.68 1.46 -0.77; S 0.86 -1.70 -1.71; S -1.64 1.05 -1.91; S 1.48 -0.33 2.29; Ge 2.02 0.13 -2.47; S 0.06 -1.57 3.14; S -1.31 -3.25 0.38"}}}, "+4": {"mean_from_its_crystal_eV": {"r²SCAN": 5.1, "r²SCAN+rVV10": 4.96, "PBEsol": 4.22}, "mean_from_the_free_atom_eV": {"r²SCAN": 1.22, "r²SCAN+rVV10": 0.9, "PBEsol": 0.07, "HSE06": 1.36, "DD-PBE0": 1.36}, "r²SCAN_lowest_sites": {"cell 1": {"from_its_crystal_eV": 5.58, "charge_correction_in_that_eV": 2.91, "film's_bonds_changed": {"made": {"Ge–S": 1}}, "neighbours_Å": "S 2.49, S 2.50, S 2.50", "guest's_Bader_charge_e": 0.94, "cell's_moment_μB": 0, "atoms_within_3.6_Å_of_the_guest_xyz": "S -1.83 1.51 0.75; S -1.77 -1.69 0.50; S 1.25 -0.09 2.16; S 1.53 -2.73 -0.13; S -1.98 -0.28 -2.59; Ge -2.64 1.51 -1.43; S 1.78 -0.52 -2.82; S 1.18 3.22 0.33; Ge -0.55 -3.44 -0.33; Ge 1.63 -2.40 2.08"}, "cell 2": {"from_its_crystal_eV": 4.61, "charge_correction_in_that_eV": 2.67, "film's_bonds_changed": {"made": {"Ge–S": 1}}, "neighbours_Å": "S 2.50, S 2.61, S 2.62", "guest's_Bader_charge_e": 0.93, "cell's_moment_μB": 0, "atoms_within_3.6_Å_of_the_guest_xyz": "S 0.34 1.54 1.93; S -0.73 1.78 -1.76; S 2.55 0.49 -0.38; S -1.76 -1.32 2.20; S 1.77 -2.07 1.50; Ge -1.05 0.00 -3.15; S -2.31 -1.45 -2.03; S 1.00 -0.87 -3.16; Ge 2.65 1.31 1.77; Ge -0.27 -3.00 1.82; Ge -0.63 0.14 3.48"}}}}, "charges_with_no_value": {"+1": "In r²SCAN a hole lies in the film, or in a new bond between its anions, in most or all of the cells.", "+3": "In r²SCAN a hole lies in the film, or in a new bond between its anions, in most or all of the cells."}, "doubts": ["Some of these results are doubtful; see the notes after them."], "notes_on_the_results": {"doubts": ["No lower charge than the stablest was tried.", "At charge 0 in cell 1, the guest binds to or undoes a flaw of the cell's own (Ge with 2 bonds), which may hold some of the charge, and may be rarer in a real film.", "At charge 0 in cell 2, the guest binds to or undoes a flaw of the cell's own (Ge with 3 bonds), which may hold some of the charge, and may be rarer in a real film.", "At charge +2 in cell 1, in r²SCAN, r²SCAN+rVV10 and PBEsol, a hole lies in the film, or in a new bond between its anions.", "At charge +2 in cell 1, the guest binds to or undoes a flaw of the cell's own (Ge with 2 bonds), which may hold some of the charge, and may be rarer in a real film.", "At charge +2 in cell 2, the guest binds to or undoes a flaw of the cell's own (Ge with 3 bonds), which may hold some of the charge, and may be rarer in a real film.", "At charge +4 in cell 1, the guest binds to or undoes a flaw of the cell's own (Ge with 2 bonds), which may hold some of the charge, and may be rarer in a real film.", "At charge +4 in cell 2, the guest binds to or undoes a flaw of the cell's own (Ge with 3 bonds), which may hold some of the charge, and may be rarer in a real film."]}, "run_times": ["the guest's starting places, by geometry alone, 2 runs: 7 to 8 s each on 4 vCPUs (AMD EPYC 9755).", "relaxations with a learned potential, and not DFT, 20 runs (103 atoms): 3 to 23 s each on one shared H100.", "relaxations at each charge, in r²SCAN at the searches' cutoff, in our DFT code, 2 runs (103 atoms): 101 to 115 s each on one H100.", "single points in r²SCAN, then r²SCAN+rVV10, then PBEsol, with the search for lower states, in our DFT code, 10 runs (102 to 103 atoms): 80 to 842 s each on 8 vCPUs (AMD EPYC, AMD EPYC 9755).", "single points in HSE06, then DD-PBE0, with the search for lower states, in our DFT code, 2 runs (102 atoms): 15 to 22 s each on one H200.", "relaxations at each charge, in r²SCAN at the searches' cutoff, in our DFT code (103 atoms): 1,542 s on 4 vCPUs (AMD EPYC 9755).", "single points in HSE06, then DD-PBE0, with the search for lower states, in our DFT code, 8 runs (103 atoms): 21 to 51 s each on one H100.", "relaxations of the film with the guest taken out, in r²SCAN at the searches' cutoff, in our DFT code, 2 runs (102 atoms): 787 to 961 s each on 4 vCPUs (AMD EPYC 9755).", "single points in r²SCAN, with the search for lower states, in our DFT code, 2 runs (102 atoms): 115 to 310 s each on 8 vCPUs (AMD EPYC 9755).", "the free atom in r²SCAN, in our DFT code (1 atoms): 193 s on 8 vCPUs (AMD EPYC).", "the free atom in r²SCAN+rVV10, in our DFT code (1 atoms): 156 s on 8 vCPUs (AMD EPYC).", "the free atom in PBEsol, in our DFT code (1 atoms): 48 s on 8 vCPUs (AMD EPYC).", "the free atom in HSE06, in our DFT code (1 atoms): 116 s on 8 vCPUs (AMD EPYC).", "the free atom in DD-PBE0, in our DFT code (1 atoms): 99 s on 8 vCPUs (Intel Xeon).", "the guest's own crystal, relaxed in r²SCAN, in our DFT code (2 atoms): 9 s on 8 vCPUs (AMD EPYC).", "the guest's own crystal, relaxed in r²SCAN+rVV10, in our DFT code (2 atoms): 16 s on 8 vCPUs (AMD EPYC).", "the guest's own crystal, relaxed in PBEsol, in our DFT code (2 atoms): 8 s on 8 vCPUs (AMD EPYC)."]}